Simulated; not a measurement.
{"formula": "KN3", "space_group": "I4/mcm", "property": "electric field gradients and quadrupole couplings", "method": {"name": "r²SCAN", "program": "dft", "known_error": "In our tests on 74 crystals, 83 quadrupole couplings of various elements lay typically 10% from the measured ones, and within 25% four times in five, though small ones can be far off."}, "notes": ["The gradients are for atoms at rest. Vzz is the tensor's principal value of largest size. A coupling is the size of eQVzz/h, for the isotope's tabulated quadrupole moment Q (Stone, IAEA, INDC(NDS)-0833, 2021). A site's number counts its element's sites in the structure's order.", "The remaining notes are on the crystal's structure and ground state.", "r²SCAN makes azides too stable beside N₂. So an azide can seem stable though the real one would release energy by giving off N₂.", "The gap in r²SCAN is typically 20 to 30% too narrow, by our tests."], "structure": {"cell": {"a": 6.101, "c": 7.018}, "sites": [["K", "4a", 0, 0, 0.25], ["N", "4d", 0, 0.5, 0], ["N", "8h", 0.1363, 0.6363, 0]], "relaxed_in": "r²SCAN", "starting_structure": "a measured one from the Crystallography Open Database"}, "values": {"sites": {"K": {"Vzz_1e21_V_per_m2": 0.4, "asymmetry": 0.0, "isotope": "39K", "quadrupole_coupling_size_MHz": 0.585, "highest_NQR_line_MHz": 0.292}, "N1": {"Vzz_1e21_V_per_m2": -1.52, "asymmetry": 0.19, "Vzz_axis": "at right angles to c (towards a neighbouring N)", "isotope": "14N", "quadrupole_coupling_size_MHz": 0.75, "highest_NQR_line_MHz": 0.598}, "N2": {"Vzz_1e21_V_per_m2": 4.23, "asymmetry": 0.04, "Vzz_axis": "at right angles to c (towards a neighbouring N)", "isotope": "14N", "quadrupole_coupling_size_MHz": 2.09, "highest_NQR_line_MHz": 1.59}}}, "ground_state": {"method": "r²SCAN", "program": "dft", "energy_above_hull_meV_per_atom": 0, "magnetic_order": "none"}, "notes_on_the_results": {"notes": ["By Löwdin's projections, N1's p orbital along the axis of Vzz holds 1.12 electrons, and the two across it 1.21 each on average; N2's p orbital along the axis of Vzz holds 1.20 electrons, and the two across it 1.37 each on average. These counts move charge from anions to cations, so they compare only between sites with like neighbours, and to about 0.03 electron. In our tests an imbalance of under 0.2 electron followed the gradient poorly."]}, "run_times": {"this_property": ["r²SCAN single point with electric field gradients (8 atoms, 7×7×7 k-mesh): 4 s on 4 vCPUs (AMD EPYC).", "r²SCAN single point (8 atoms, 7×7×7 k-mesh): 5 s on 4 vCPUs (AMD EPYC).", "Together these used 36 vCPU-seconds."]}}